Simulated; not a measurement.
{"formula": "CrON", "space_group": "C2/m", "property": "refractive index and optical absorption", "method": {"name": "r²SCAN by independent particles, moved to HSE06's gap, without excitons, local fields, phonons or spin–orbit coupling", "program": "dft", "known_error": "We have no test on magnets, and in our tests on 54 other crystals with direct gaps over 1.2 eV, it missed the refractive index measured below the gap by 3% on average."}, "notes": ["HSE06 can hold up moments and open a false gap in a compound that is really a metal, as many with one d electron or a mixed valence are.", "The onsets share the error of HSE06's gap. In our tests on 44 magnetic insulators of 3d metals, HSE06 missed the measured gap, mostly an edge of absorption, by 0.7 eV on average, and was usually too wide.", "The remaining notes are on the crystal's structure and ground state.", "r²SCAN can choose the wrong magnetic order, or give one to a crystal that really has none."], "caution": "Some of these results are doubtful; see the notes after them.", "structure": {"cell": {"a": 6.512, "b": 2.972, "c": 5.245, "beta": 83.37}, "sites": [["Cr", "4i", 0.1798, 0, 0.2602], ["O", "4i", 0.1339, 0, 0.6339], ["N", "4i", 0.0936, 0.5, 0.0391]], "relaxed_in": "r²SCAN", "starting_structure": "a calculated one from the Alexandria database"}, "values": {"refractive_index_at_long_wavelengths": 3.57, "electronic_permittivity": 12.8, "refractive_index_at_589_nm": 4.45, "refractive_index_at_589_nm_by_polarisation": {"at 34° from b": 4.01, "at 41° from c": 4.27, "at 21° from a": 5.06}, "birefringence_at_long_wavelengths": 0.542, "birefringence_at_589_nm": 1.051, "abbe_number": null, "onset_of_direct_absorption_at_1_per_μm_eV": 1.35, "onset_above_band_gap_eV": 0.13, "onset_of_direct_absorption_at_10_per_μm_eV": 1.81, "direct_absorption_at_589_nm_per_μm": 17, "efficiency_of_an_ideal_solar_cell_0.5_μm_thick_by_direct_absorption_percent": 29.2}, "ground_state": {"method": "r²SCAN", "program": "dft", "energy_above_hull_meV_per_atom": 408, "magnetic_order": "antiferromagnetic"}, "notes_on_the_results": {"notes": ["Every transition is moved up by 0.82 eV, which makes the least direct gap 1.35 eV, as in HSE06. The band gap in HSE06 is 1.23 eV, and without phonons nothing is absorbed between the two.", "The transition across r²SCAN's least direct gap is weak: its Kane energy 2|p|²/m is 0.18 eV, as a mean over polarisations. No transition at that point up to 3.0 eV higher has a mean Kane energy of 1 eV.", "Some polarisation reaches 1 per μm at 1.35 eV, and at 1.46 eV all of them do, a spread of 0.11 eV. The first polarisation lies at 24° from b and the last at 38° from c, 89° apart.", "Up to 8 eV, the mean ε₂, smoothed by 0.1 eV, has peaks of 13 at 3.6 eV and 12 at 4.9 eV.", "Light of 589 nm lies above the direct gap, so the index there is the real part of a complex one, which we haven't tested and which can change fast with the wavelength. The mean index rises by 0.0902 from 656 to 486 nm, for an Abbe number of 38.2, which doesn't count, since the crystal absorbs at or near those wavelengths.", "The mean indices, the absorption, its onsets and the efficiency are from n and k averaged over the three principal polarisations, whose permittivities are the eigenvalues of the complex tensor. The electronic permittivity is the mean of those eigenvalues in the static limit, and so needn't be the mean index squared. At 589 nm the three polarisations have indices of 4.03, 4.26 and 5.06, and coefficients 4πk/λ of 12, 18 and 20 per μm. The principal polarisations aren't all linear here, so their indices differ from those of linear ones, which give the birefringence. The onsets that are given for single polarisations are for linear ones, which needn't be these. Where the polarisations differ much, a real film or powder can be far from their mean, depending on its grains' size and orientation.", "Sunlight (AM1.5G) offers 38.7 mA/cm² above the band gap of 1.23 eV, of which a film 500 nm thick on a mirror, with no reflection at its front, absorbs 34.2 by direct transitions. With only the radiative loss of a perfect absorber with that gap, a film's efficiency would be 29.2%. That is as uncertain as the absorption near the edge.", "The shift exceeds the gap that it corrects, so the strength of the absorption near the edge is uncertain. Where that absorption is strong, the index is uncertain too, even at long wavelengths. In a magnet one shift for all transitions is crude, and those within an ion's own shell, which colour many such crystals, are missing.", "The remaining notes are on the crystal's structure and ground state.", "Another structure of this formula, one from Alexandria in space group I4/mmm, lies 106 meV per atom below the crystal.", "Without a U, the gap in r²SCAN of a compound with moments on an open d shell can be several times too narrow.", "Another antiferromagnetic order, with about half the gap in r²SCAN, wasn't relaxed, and may lie as low once it is."]}, "run_times": {"this_property": ["HSE06 single point with band energies (12 atoms, 96 k-points, bands at 7 k-points, spin-polarised): 61 s on 16 vCPUs (Intel Xeon).", "PBEsol+U single point (12 atoms, 36 k-points, spin-polarised): 9 s on 4 vCPUs (Intel Xeon).", "PBEsol+U single point (12 atoms, 36 k-points, spin-polarised): 8 s on 16 vCPUs (Intel Xeon).", "PBEsol+U search for the lowest filling of the orbitals (12 atoms, 36 k-points, spin-polarised, light settings): 17 s on 4 vCPUs (Intel Xeon).", "HSE06 single point with band energies (12 atoms, 96 k-points, bands at 7 k-points, spin-polarised): 4.8 min on 16 vCPUs (Intel Xeon).", "r²SCAN single point with independent-particle optics, 2 runs (12 atoms, 432 k-points, spin-polarised): 3.0 min (1 k-point for the optics, 35 empty bands) and 49 min (48 empty bands, k·p interpolation between the k-points) on 4 vCPUs (Intel Xeon).", "Together these used 5.1 vCPU-hours."]}}